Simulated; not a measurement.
{"formula": "Li2TeO4", "space_group": "P4_122", "property": "infrared spectrum", "method": {"name": "r²SCAN, from the harmonic vibrations at Γ and the Born charges", "program": "dft", "known_error": "In our tests of r²SCAN on 200 measured infrared and Raman lines of 41 crystals, half of the frequencies were within 1.6% and nine in ten within 7%, soft ones worst, but no intensity was compared with a measurement."}, "notes": ["By symmetry, the optical modes are 9A1 + 10B1 + 11B2, seen in Raman spectra alone; 11A2, seen in infrared spectra alone; and 20E, seen in both Raman and infrared spectra.", "Only a few kinds of bond are examined in naming a mode's motion, so it may also stretch others.", "The lines are at their harmonic, transverse frequencies. Stability away from Γ wasn't calculated. Intensities are areas, averaged over directions and for a mole of the formula as it's written. A relative one has the largest as 100, and is null where symmetry forbids the line. Brackets give the direction of the field that is absorbed. Only the main shares of the kinetic energy are given.", "The values leave out spin–orbit coupling.", "The remaining notes are on the crystal's structure and ground state.", "The gap in r²SCAN is typically 20 to 30% too narrow, by our tests."], "caution": "Some of these results are doubtful; see the notes after them.", "structure": {"cell": {"a": 6.036, "c": 8.305}, "sites": [["Li", "4a", 0, 0.2076, 0], ["Li", "4c", 0.2455, 0.2455, 0.375], ["Te", "4b", 0.5, 0.2299, 0], ["O", "8d", 0.0309, 0.2683, 0.7446], ["O", "8d", 0.2751, 0.4808, 0.9841]], "relaxed_in": "r²SCAN", "starting_structure": "a calculated one from the Materials Project"}, "values": {"infrared_active_lines": 31, "strongest_line_cm-1": 397, "its_intensity_km_per_mol": 516, "total_intensity_km_per_mol": 3746, "highest_polar_longitudinal_frequency_cm-1": 820, "lines": [{"frequency_cm-1": 96, "symmetry": "A2 (∥ c)", "relative_intensity": 2, "raman_active": false, "kinetic_energy": "Te 63%, O 26%"}, {"frequency_cm-1": 105, "symmetry": "B2", "relative_intensity": null, "raman_active": true, "kinetic_energy": "Te 73%, O 25%"}, {"frequency_cm-1": 117, "symmetry": "B1", "relative_intensity": null, "raman_active": true, "kinetic_energy": "Te 74%, O 22%"}, {"frequency_cm-1": 123, "symmetry": "E (⊥ c)", "relative_intensity": 0, "raman_active": true, "kinetic_energy": "Te 75%, O 21%"}, {"frequency_cm-1": 165, "symmetry": "A1", "relative_intensity": null, "raman_active": true, "kinetic_energy": "Te 66%, O 26%"}, {"frequency_cm-1": 176, "symmetry": "A2 (∥ c)", "relative_intensity": 0, "raman_active": false, "kinetic_energy": "O 90%"}, {"frequency_cm-1": 185, "symmetry": "E (⊥ c)", "relative_intensity": 3, "raman_active": true, "kinetic_energy": "O 74%"}, {"frequency_cm-1": 204, "symmetry": "E (⊥ c)", "relative_intensity": 0, "raman_active": true, "kinetic_energy": "O 50%, Te 39%"}, {"frequency_cm-1": 204, "symmetry": "B2", "relative_intensity": null, "raman_active": true, "kinetic_energy": "O 69%, Li 24%"}, {"frequency_cm-1": 220, "symmetry": "B1", "relative_intensity": null, "raman_active": true, "kinetic_energy": "O 60%, Li 36%"}, {"frequency_cm-1": 239, "symmetry": "A2 (∥ c)", "relative_intensity": 28, "raman_active": false, "kinetic_energy": "Li 86%", "motion": "stretches Li–O"}, {"frequency_cm-1": 241, "symmetry": "E (⊥ c)", "relative_intensity": 10, "raman_active": true, "kinetic_energy": "Li 80%", "motion": "stretches Li–O"}, {"frequency_cm-1": 246, "symmetry": "B1", "relative_intensity": null, "raman_active": true, "kinetic_energy": "Li 52%, O 47%"}, {"frequency_cm-1": 255, "symmetry": "A2 (∥ c)", "relative_intensity": 44, "raman_active": false, "kinetic_energy": "O 62%, Li 21%, Te 17%"}, {"frequency_cm-1": 259, "symmetry": "A1", "relative_intensity": null, "raman_active": true, "kinetic_energy": "O 99%"}, {"frequency_cm-1": 259, "symmetry": "B2", "relative_intensity": null, "raman_active": true, "kinetic_energy": "O 81%", "motion": "stretches Li–O"}, {"frequency_cm-1": 267, "symmetry": "E (⊥ c)", "relative_intensity": 7, "raman_active": true, "kinetic_energy": "O 88%"}, {"frequency_cm-1": 276, "symmetry": "E (⊥ c)", "relative_intensity": 2, "raman_active": true, "kinetic_energy": "Li 45%, O 36%, Te 19%"}, {"frequency_cm-1": 284, "symmetry": "B2", "relative_intensity": null, "raman_active": true, "kinetic_energy": "Te 59%, O 23%, Li 17%"}, {"frequency_cm-1": 299, "symmetry": "A2 (∥ c)", "relative_intensity": 39, "raman_active": false, "kinetic_energy": "O 55%, Li 43%"}, {"frequency_cm-1": 305, "symmetry": "E (⊥ c)", "relative_intensity": 6, "raman_active": true, "kinetic_energy": "Li 61%, O 32%", "motion": "stretches Li–O"}, {"frequency_cm-1": 309, "symmetry": "A1", "relative_intensity": null, "raman_active": true, "kinetic_energy": "Li 68%, O 18%"}, {"frequency_cm-1": 310, "symmetry": "B2", "relative_intensity": null, "raman_active": true, "kinetic_energy": "Li 64%, O 28%", "motion": "stretches Li–O"}, {"frequency_cm-1": 331, "symmetry": "B1", "relative_intensity": null, "raman_active": true, "kinetic_energy": "O 87%"}, {"frequency_cm-1": 336, "symmetry": "E (⊥ c)", "relative_intensity": 18, "raman_active": true, "kinetic_energy": "O 86%"}, {"frequency_cm-1": 347, "symmetry": "E (⊥ c)", "relative_intensity": 21, "raman_active": true, "kinetic_energy": "O 48%, Li 43%"}, {"frequency_cm-1": 363, "symmetry": "A2 (∥ c)", "relative_intensity": 0, "raman_active": false, "kinetic_energy": "Li 61%, O 34%", "motion": "stretches Li–O"}, {"frequency_cm-1": 364, "symmetry": "B2", "relative_intensity": null, "raman_active": true, "kinetic_energy": "Li 78%", "motion": "stretches Li–O"}, {"frequency_cm-1": 369, "symmetry": "A1", "relative_intensity": null, "raman_active": true, "kinetic_energy": "O 83%"}, {"frequency_cm-1": 371, "symmetry": "B1", "relative_intensity": null, "raman_active": true, "kinetic_energy": "Li 87%", "motion": "stretches Li–O"}, {"frequency_cm-1": 397, "symmetry": "E (⊥ c)", "relative_intensity": 100, "raman_active": true, "kinetic_energy": "Li 65%, O 33%", "motion": "stretches Li–O"}, {"frequency_cm-1": 412, "symmetry": "A1", "relative_intensity": null, "raman_active": true, "kinetic_energy": "Li 89%", "motion": "stretches Li–O"}, {"frequency_cm-1": 420, "symmetry": "E (⊥ c)", "relative_intensity": 49, "raman_active": true, "kinetic_energy": "Li 76%, O 19%", "motion": "stretches Li–O"}, {"frequency_cm-1": 441, "symmetry": "A2 (∥ c)", "relative_intensity": 52, "raman_active": false, "kinetic_energy": "Li 71%, O 24%", "motion": "stretches Li–O"}, {"frequency_cm-1": 445, "symmetry": "B1", "relative_intensity": null, "raman_active": true, "kinetic_energy": "Li 78%, O 22%", "motion": "stretches Li–O"}, {"frequency_cm-1": 454, "symmetry": "B2", "relative_intensity": null, "raman_active": true, "kinetic_energy": "O 74%, Li 19%", "motion": "stretches Li–O"}, {"frequency_cm-1": 454, "symmetry": "E (⊥ c)", "relative_intensity": 2, "raman_active": true, "kinetic_energy": "O 59%, Li 39%", "motion": "stretches Li–O"}, {"frequency_cm-1": 466, "symmetry": "A2 (∥ c)", "relative_intensity": 7, "raman_active": false, "kinetic_energy": "O 86%", "motion": "stretches Te–O"}, {"frequency_cm-1": 483, "symmetry": "B1", "relative_intensity": null, "raman_active": true, "kinetic_energy": "O 87%", "motion": "stretches Li–O"}, {"frequency_cm-1": 490, "symmetry": "A1", "relative_intensity": null, "raman_active": true, "kinetic_energy": "O 83%, Li 17%", "motion": "stretches Li–O"}, {"frequency_cm-1": 494, "symmetry": "E (⊥ c)", "relative_intensity": 44, "raman_active": true, "kinetic_energy": "O 55%, Li 43%", "motion": "stretches Li–O"}, {"frequency_cm-1": 511, "symmetry": "A2 (∥ c)", "relative_intensity": 20, "raman_active": false, "kinetic_energy": "Li 68%, O 31%", "motion": "stretches Li–O"}, {"frequency_cm-1": 520, "symmetry": "E (⊥ c)", "relative_intensity": 0, "raman_active": true, "kinetic_energy": "O 69%, Li 25%", "motion": "stretches Li–O and Te–O"}, {"frequency_cm-1": 521, "symmetry": "B2", "relative_intensity": null, "raman_active": true, "kinetic_energy": "O 84%, Li 15%", "motion": "stretches Te–O"}, {"frequency_cm-1": 524, "symmetry": "E (⊥ c)", "relative_intensity": 88, "raman_active": true, "kinetic_energy": "O 65%, Li 31%"}, {"frequency_cm-1": 545, "symmetry": "A1", "relative_intensity": null, "raman_active": true, "kinetic_energy": "O 91%", "motion": "stretches Te–O"}, {"frequency_cm-1": 558, "symmetry": "B1", "relative_intensity": null, "raman_active": true, "kinetic_energy": "O 75%", "motion": "stretches Te–O"}, {"frequency_cm-1": 564, "symmetry": "E (⊥ c)", "relative_intensity": 0, "raman_active": true, "kinetic_energy": "O 62%, Li 32%", "motion": "stretches Te–O and Li–O"}, {"frequency_cm-1": 566, "symmetry": "B2", "relative_intensity": null, "raman_active": true, "kinetic_energy": "Li 71%, O 20%", "motion": "stretches Li–O"}, {"frequency_cm-1": 583, "symmetry": "A2 (∥ c)", "relative_intensity": 66, "raman_active": false, "kinetic_energy": "O 70%, Te 18%", "motion": "stretches Te–O"}, {"frequency_cm-1": 611, "symmetry": "B1", "relative_intensity": null, "raman_active": true, "kinetic_energy": "O 92%", "motion": "stretches Te–O"}, {"frequency_cm-1": 637, "symmetry": "E (⊥ c)", "relative_intensity": 0, "raman_active": true, "kinetic_energy": "O 90%", "motion": "stretches Te–O"}, {"frequency_cm-1": 645, "symmetry": "A1", "relative_intensity": null, "raman_active": true, "kinetic_energy": "O 99%", "motion": "stretches Te–O"}, {"frequency_cm-1": 661, "symmetry": "B2", "relative_intensity": null, "raman_active": true, "kinetic_energy": "O 97%", "motion": "stretches Te–O"}, {"frequency_cm-1": 666, "symmetry": "E (⊥ c)", "relative_intensity": 14, "raman_active": true, "kinetic_energy": "O 89%", "motion": "stretches Te–O"}, {"frequency_cm-1": 749, "symmetry": "B1", "relative_intensity": null, "raman_active": true, "kinetic_energy": "O 95%", "motion": "stretches Te–O"}, {"frequency_cm-1": 751, "symmetry": "A2 (∥ c)", "relative_intensity": 1, "raman_active": false, "kinetic_energy": "O 87%", "motion": "stretches Te–O"}, {"frequency_cm-1": 752, "symmetry": "E (⊥ c)", "relative_intensity": 90, "raman_active": true, "kinetic_energy": "O 89%", "motion": "stretches Te–O"}, {"frequency_cm-1": 754, "symmetry": "B2", "relative_intensity": null, "raman_active": true, "kinetic_energy": "O 88%", "motion": "stretches Te–O"}, {"frequency_cm-1": 772, "symmetry": "E (⊥ c)", "relative_intensity": 13, "raman_active": true, "kinetic_energy": "O 91%", "motion": "stretches Te–O"}, {"frequency_cm-1": 787, "symmetry": "A1", "relative_intensity": null, "raman_active": true, "kinetic_energy": "O 91%", "motion": "stretches Te–O"}]}, "ground_state": {"method": "r²SCAN", "program": "dft", "energy_above_hull_meV_per_atom": 0, "magnetic_order": "none"}, "notes_on_the_results": {"notes": ["The second strongest line, at 752 cm⁻¹, is 90% as strong as the strongest, so a small error could make them change places.", "The Born charges, as means over directions and each element's atoms, are 1.11 for Li, 4.41 for Te and −1.66 for O. A line's dipole needn't follow from the mean Born charges, since their principal values run from 0.75 to 1.50 for Li, from 3.43 to 5.59 for Te and from −2.52 to −1.18 for O."]}, "run_times": {"this_property": ["r²SCAN DFPT Γ-point phonons, permittivity and Born charges with their ground state (28 atoms, 36 k-points, further k-points of its own for the field's response): 6 s on one H100 GPU."]}}